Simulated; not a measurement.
{"formula": "Ta2BC", "space_group": "Cmcm", "property": "electric field gradients and quadrupole couplings", "method": {"name": "r²SCAN", "program": "dft", "known_error": "In our tests on 74 crystals, 83 quadrupole couplings of various elements lay typically 10% from the measured ones, and within 25% four times in five, though small ones can be far off."}, "notes": ["The gradients are for atoms at rest. Vzz is the tensor's principal value of largest size. A coupling is the size of eQVzz/h, for the isotope's tabulated quadrupole moment Q (Stone, IAEA, INDC(NDS)-0833, 2021). A site's number counts its element's sites in the structure's order.", "Spin–orbit coupling is left out, which can move the gradients at and beside Ta. In our tests it moved some heavy elements' by next to nothing, and Bi's in Bi₂Se₃ by over half."], "caution": "Some of these results are doubtful; see the notes after them.", "values": {"sites": {"Ta1": {"Vzz_1e21_V_per_m2": -17.2, "asymmetry": 0.18, "isotope": "181Ta", "quadrupole_coupling_size_MHz": 1319, "highest_NQR_line_MHz": 282}, "Ta2": {"Vzz_1e21_V_per_m2": 1.82, "asymmetry": 0.03, "isotope": "181Ta", "quadrupole_coupling_size_MHz": 140, "highest_NQR_line_MHz": 29.9}, "B": {"Vzz_1e21_V_per_m2": -0.53, "asymmetry": 0.56, "Vzz_axis": "along a", "isotope": "11B", "quadrupole_coupling_size_MHz": 0.524, "highest_NQR_line_MHz": 0.275}, "C": {"Vzz_1e21_V_per_m2": -1.03, "asymmetry": 0.09}}}, "structure": {"cell": {"a": 3.209, "b": 18.002, "c": 3.134}, "sites": [["Ta", "4c", 0, 0.0719, 0.25], ["Ta", "4c", 0, 0.3088, 0.25], ["B", "4c", 0, 0.4728, 0.25], ["C", "4c", 0, 0.1898, 0.25]], "relaxed_in": "r²SCAN", "starting_structure": "a calculated one from the Alexandria database"}, "ground_state": {"method": "r²SCAN", "program": "dft", "energy_above_hull_meV_per_atom": 46, "magnetic_order": "none"}, "notes_on_the_results": {"notes": ["By Löwdin's projections, B's p orbital along the axis of Vzz holds 0.96 electrons, and the two across it 0.87 each on average. These counts move charge from anions to cations, so they compare only between sites with like neighbours, and to about 0.03 electron. In our tests an imbalance of under 0.2 electron followed the gradient poorly.", "At Ta1, Ta2 and C, a coarser mesh of k-points may change the gradient by up to a quarter, or by 0.04 × 10²¹ V/m² where it is small."]}, "run_times": {"this_property": ["r²SCAN single point with electric field gradients, 2 runs (8 atoms): 9 s (2,080 k-points) and 11 s (4,250 k-points) on 16 vCPUs (AMD EPYC).", "r²SCAN single point (8 atoms, 960 k-points): 16 s on 4 vCPUs (AMD EPYC).", "Together these used 6.4 vCPU-minutes."]}}